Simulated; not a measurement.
{"fragment": "CH2CHCHO", "formula": "C3H4O", "face": "Cu(111)", "about": "Part of a network of reactions for the thermal atomic layer deposition of Cu on itself. The slab was cut from the crystal at rev-vdW-DF2's lattice (a = 3.608 Å), and is 6.2 Å thick, with its lowest 50% of atoms held. In rev-vdW-DF2's tests of this slab with Cl, CO and an adatom, a finer k-mesh than the energies' moved an energy of adsorption by up to 0.02 eV (1.4%), a wider cell (where the site was the same) by 0.03 eV (2.2%), and more held layers by 0.04 eV (3.0%), where the percentages are of those energies' mean size.", "method": "Plane-wave PAW DFT. rev-vdW-DF2 made the structures and vibrations, from starts that learned potentials proposed, and r²SCAN+rVV10, optB88-vdW and RPBE are single points on those structures. optB88-vdW is close kin to rev-vdW-DF2, so their agreement shows little, and RPBE has no dispersion, so it binds large fragments too weakly. A star marks what is adsorbed. Each fragment is alone in its cell on a clean face, where a film that grows is crowded and rough. Energies are electronic, with no zero-point energy unless they say so. The slab is Cu64, with its lowest 32 atoms held, in a cell of 0.90 nm² by 22.5 Å, with a dipole correction. Its k-mesh is 2×2 shifted for structures and 4×4 shifted for energies, which are extrapolated from a Gaussian smearing of 0.2 eV. Each energy had a search for lower electronic states. rev-vdW-DF2's also tested for a magnet, and the other methods have spin only where it found one. Free molecules and solids were relaxed in rev-vdW-DF2 too, in cells and meshes of their own, and each method has one cutoff for them and the slab. Atoms count as bonded within 1.22 times the sum of their covalent radii plus 0.1 Å, and hollows of different stacking aren't told apart. Wavenumbers are with the slab held still, so by the reduced mass the stretch of a bond to one of its atoms is too low, by up to about half where that atom is much the lighter.", "search": "The learned potential PET-MAD relaxed 112 starts, which were made by docking it at random sites. It then tried 64 changes to the lowest. Another learned potential relaxed 144 more starts. DFT relaxed 5 of the proposed structures.", "known_errors": ["Against 9 binding energies of H, O and small molecules on Ru, Rh and Ir, derived from measurements, the mean absolute error was 0.33 eV (29% of the mean size) in rev-vdW-DF2, 0.49 (43%) in r²SCAN+rVV10, 0.33 (29%) in optB88-vdW and 0.29 (25%) in RPBE. In rev-vdW-DF2, all of them were too strong. RPBE's error is mostly that of NH₃ and two alkanes, which it binds too weakly or not at all. In rev-vdW-DF2, 7 differences between them of over 0.2 eV (0.61 on average) were 25% off, and 100% had the right sign. So rev-vdW-DF2 missed our pass mark (0.2 eV and 25%, with differences under 50% off and 85% right in sign). Trends between faces are barely tested. No measured case had a halogen, a precursor or a large ligand, or was on Mo or a compound.", "A random 75 early fragments were searched again, about three times as hard and from another seed. In rev-vdW-DF2 that found a state over 0.1 eV lower (3% of a mean formation energy) in 6 of them, by at most 0.8 eV. The larger ones among them had had about 50 to 65 starts on PET-MAD, where later ones have 112."], "first_starts_that_became_something_else_on_PET-MAD": {"CHCH2CHO*": 1, "cyclo[CH(O)CH2CH]*": 1}, "adsorption_energy_eV": {"reaction": "CH2CHCHO(g) → CH2CHCHO*", "rev-vdW-DF2": -0.82, "r²SCAN+rVV10": -1.31, "optB88-vdW": -0.8, "RPBE": 0.4, "range": "1.71 eV, 205% of their mean size (0.51 eV without RPBE)", "signs": "differ, but only by RPBE's"}, "formation_energy_eV": {"reaction": "3 CH4(g) + H2O(g) → CH2CHCHO* + 5 H2(g)", "rev-vdW-DF2": 3.77, "r²SCAN+rVV10": 3.85, "optB88-vdW": 3.68, "RPBE": 5.23, "range": "1.55 eV, 38% of their mean size (0.17 eV without RPBE)", "signs": "agree"}, "desorption": {"about": "Whole, by detailed balance with an ideal gas, assuming that every collision sticks with no barrier, on 15 sites a nm². It may react sooner. The adsorbate's atoms vibrate harmonically on a rigid slab, with imaginary modes and those under 50 cm⁻¹ raised to that, which understates the entropy of what is loosely bound.", "°C": [200, 300, 400], "rev-vdW-DF2_zero_point_change_on_adsorbing_eV": 0.02, "free_energy_of_adsorption_at_10_Pa_eV": {"rev-vdW-DF2": [0.52, 0.79, 1.06], "r²SCAN+rVV10": [0.03, 0.3, 0.57], "optB88-vdW": [0.53, 0.81, 1.07]}, "log10_rate_constant_per_s": {"rev-vdW-DF2": [9.6, 11.0, 11.9], "r²SCAN+rVV10": [4.4, 6.7, 8.3], "optB88-vdW": [9.7, 11.1, 12.0], "range": [5.3, 4.4, 3.7]}, "unbound_at_this_structure_or_too_weakly_bound_for_a_rate_in": ["RPBE"]}, "in_rev-vdW-DF2": {"bonded": "C to 1 Cu (×2); O to 2 Cu", "bonds_to_the_slab_Å": {"C1–Cu(s)": [2.06], "C6–Cu(s)": [2.19], "O8–Cu(s)": [2.11, 2.13]}, "own_bonds_Å": {"C1–H2": 1.09, "C1–H3": 1.09, "C1–C4": 1.44, "C4–H5": 1.09, "C4–C6": 1.41, "C6–H7": 1.1, "C6–O8": 1.33}, "bader_charge_e": -0.61, "bader_charges_e": {"C1": -0.16, "H2": 0.04, "H3": 0.04, "C4": -0.08, "H5": 0.05, "C6": 0.54, "H7": 0.05, "O8": -1.09}, "work_function_eV": {"clean": 5.02, "with_it": 4.55}, "d_band_centre_of_the_bonded_atoms_when_clean_eV": -2.44, "largest_move_of_a_slab_atom_Å": 0.12, "wavenumbers_cm-1": "58 97 122 220 241 292 332 497 609 707 780 810 882 951 1036 1140 1207 1351 1397 1428 2970 3001 3052 3087", "poses_and_their_eV_above_it_on_the_structures_mesh": [["C to 1 Cu (×3); O to 2 Cu", 0.0], ["C to 1 Cu (×2); O to 2 Cu", 0.0], ["C to 1 Cu (×2); O to 1 Cu", 0.04], ["C to 1 Cu (×3); O to 2 Cu", 0.23], ["C to 1 Cu (×2); O to 1 Cu", 0.23]], "structure_Å": "C1 0.00 0.00 2.14; H2 0.71 -0.70 2.60; H3 0.22 1.05 2.35; C4 -1.39 -0.37 2.24; H5 -1.65 -1.38 2.58; C6 -2.46 0.53 2.07; H7 -3.45 0.24 2.45; O8 -2.29 1.79 1.69; Cu(s) 0.29 -0.19 0.11; Cu(s) -2.34 -0.30 0.04; Cu(s) -3.61 2.06 0.05; Cu(s) -1.02 2.11 0.04"}, "run_times": ["a search for a fragment's poses with the learned potential PET-MAD (72 atoms): 563 s on 16 vCPUs (AMD EPYC).", "relaxations with a learned potential, and not DFT (72 atoms): 17 s on one shared H100.", "rev-vdW-DF2 relaxation of a slab, 6 runs (64 to 72 atoms): 33 to 359 s each on 16 vCPUs (AMD EPYC, Intel Xeon).", "rev-vdW-DF2 single point on a slab, with a search for lower electronic states, 4 runs (64 to 72 atoms): 61 to 376 s each on 16 vCPUs (AMD EPYC, Intel Xeon).", "r²SCAN+rVV10 single point on a slab, with a search for lower electronic states, 2 runs (64 to 72 atoms): 156 to 249 s each on 16 vCPUs (AMD EPYC, Intel Xeon).", "optB88-vdW single point on a slab, with a search for lower electronic states, 2 runs (64 to 72 atoms): 51 to 65 s each on 16 vCPUs (AMD EPYC).", "RPBE single point on a slab, with a search for lower electronic states, 2 runs (64 to 72 atoms): 42 to 57 s each on 16 vCPUs (AMD EPYC).", "rev-vdW-DF2 force constants of an adsorbate by finite differences in the DFT code, 2 runs (72 atoms): 425 to 497 s each on 16 vCPUs (AMD EPYC, Intel Xeon)."]}